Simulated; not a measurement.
{"formula": "RbZrS2F", "space_group": "P2_1/m", "property": "effective masses", "method": {"name": "r²SCAN+rVV10 without spin–orbit coupling or phonons, as the bare bands' conductivity masses, averaged over each edge's carriers at 300 K", "program": "Our DFT code and BoltzTraP2 26.3.1", "known_error": "In our tests against HSE06 with spin–orbit coupling, r²SCAN's mean masses were 8% off for the electrons of 12 semiconductors and 13% off for the holes of nine, which were mostly too light."}, "notes": ["A carrier's mass is the harmonic mean over directions.", "The distance to the next band is the least at one k-point, among the states within 0.1 eV of the edge.", "Values are capped at 50 mₑ. A heavier mass is only rough, and the interpolation's noise can make it far too light.", "Coordinates of k are in the reciprocal axes of the conventional cell.", "The remaining notes are on the crystal's structure and ground state.", "The gap in r²SCAN+rVV10 is typically 20 to 30% too narrow, by our tests."], "values": {"electron_mass_mₑ": 0.97, "electron_masses_by_direction_mₑ": {"along b": 0.35, "along c": 5.4, "normal to the bc plane": "over 50"}, "electron_density_of_states_mass_mₑ": 3.1, "effective_density_of_conduction_states_at_300_K_per_cm3": 1.4e+20, "conduction_bottom_at": "zone-boundary point k = (0.5, 0, 0)", "distance_to_the_next_conduction_band_eV": 0.27, "hole_mass_mₑ": 0.71, "hole_masses_by_direction_mₑ": {"along b": 0.25, "along c": 5.3, "normal to the bc plane": "over 50"}, "hole_density_of_states_mass_mₑ": 2.7, "effective_density_of_valence_states_at_300_K_per_cm3": 1.1e+20, "valence_top_at": "Γ", "distance_to_the_next_valence_band_eV": 0.02}, "structure": {"cell": {"a": 7.797, "b": 3.754, "c": 8.766, "beta": 108.17}, "sites": [["Rb", "2e", 0.1994, 0.25, 0.3003], ["Zr", "2e", 0.3321, 0.25, 0.823], ["S", "2e", 0.6525, 0.25, 0.3633], ["S", "2e", 0.6786, 0.25, 0.9688], ["F", "2e", 0.0629, 0.25, 0.7609]], "relaxed_in": "r²SCAN+rVV10", "starting_structure": "a calculated one from the Alexandria database"}, "ground_state": {"method": "r²SCAN+rVV10", "program": "our DFT code", "energy_above_hull_meV_per_atom": 0, "magnetic_order": "none"}, "repeats": [{"of": "a calculation of effective masses", "report": ["Carrier masses, on the structure that our DFT code relaxed, by BoltzTraP2 on VASP's bands in r²SCAN+rVV10 without spin–orbit coupling, whose gap is 2.07 eV. They are averaged over the carriers in all of a band edge's valleys at 300 K, with one relaxation time. Below, k is in the reciprocal axes of the conventional cell.", "Electrons, whose edge lies at the zone-boundary point k = (0.5, 0, 0): 0.35 mₑ along b, 5.46 along c and 190 normal to the bc plane, with a harmonic mean of 0.98. Their density-of-states mass, with all bands and valleys, is 3.12 mₑ. At the edge's own wavevector, the next band lies 0.32 eV higher. Among the states within 0.1 eV of the edge, that vertical distance falls to about 0.27 eV.", "Holes, whose edge lies at Γ: 0.25 mₑ along b, 5.34 along c and 93 normal to the bc plane, with a harmonic mean of 0.71. Their density-of-states mass, with all bands and valleys, is 2.73 mₑ. At the edge's own wavevector, the next band lies 0.11 eV lower. Among the states within 0.1 eV of the edge, that vertical distance falls to about 0.02 eV.", "A mass over 50 mₑ is only rough, and the interpolation's noise can make it far too light.", "Each run chooses its own uniform k-mesh, which here has 216 points, so part of any difference from another run may be the mesh's."], "run_times": {"this_calculation": ["BoltzTraP2, band interpolation and Boltzmann transport (10 atoms, 5 bands, 652 irreducible k-points): 26 s on 4 vCPUs (Intel Xeon)."]}}], "notes_on_the_results": {"notes": ["Electrons, whose edge lies at the zone-boundary point k = (0.5, 0, 0): 0.35 mₑ along b, 5.41 along c and 190 normal to the bc plane, with a harmonic mean of 0.97. Their density-of-states mass, with all bands and valleys, is 3.11 mₑ. At the edge's own wavevector, the next band lies 0.32 eV higher. Among the states within 0.1 eV of the edge, that vertical distance falls to about 0.27 eV.", "Holes, whose edge lies at Γ: 0.25 mₑ along b, 5.34 along c and 92 normal to the bc plane, with a harmonic mean of 0.71. Their density-of-states mass, with all bands and valleys, is 2.73 mₑ. At the edge's own wavevector, the next band lies 0.11 eV lower. Among the states within 0.1 eV of the edge, that vertical distance falls to about 0.02 eV."]}, "run_times": {"this_property": ["Our DFT code, r²SCAN+rVV10 single point with band energies, 6 runs (10 atoms, 36 k-points): from 7 s (bands at 238 k-points) to 10 s (bands at 65 k-points) on 16 vCPUs, summing to 49 s.", "BoltzTraP2, band interpolation and Boltzmann transport (10 atoms, 5 bands, 649 irreducible k-points): 22 s on 4 vCPUs (Intel Xeon).", "Together these used 15 vCPU-minutes."]}}